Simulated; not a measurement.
{"formula": "Ag5SbO5", "space_group": "C2/m", "property": "electric field gradients and quadrupole couplings", "method": {"name": "r²SCAN", "program": "dft", "known_error": "In our tests on 74 crystals, 83 quadrupole couplings of various elements lay typically 10% from the measured ones, and within 25% four times in five, though small ones can be far off."}, "notes": ["The gradients are for atoms at rest. Vzz is the tensor's principal value of largest size. A coupling is the size of eQVzz/h, for the isotope's tabulated quadrupole moment Q (Stone, IAEA, INDC(NDS)-0833, 2021). A site's number counts its element's sites in the structure's order.", "Spin–orbit coupling is left out, which can move the gradients at and beside Sb. In our tests it moved some heavy elements' by next to nothing, and Bi's in Bi₂Se₃ by over half.", "The remaining notes are on the crystal's structure and ground state.", "r²SCAN puts Cu's and Ag's filled d levels too high, so such a compound's gap is typically 0.8 to 1.5 eV too narrow, and can close."], "caution": "Some of these results are doubtful; see the notes after them.", "structure": {"cell": {"a": 12.158, "b": 4.033, "c": 6.967, "beta": 112.46}, "sites": [["Ag", "2a", 0, 0, 0], ["Ag", "4i", 0.3118, 0, 0.6699], ["Ag", "4i", 0.3521, 0, 0.0968], ["Sb", "2c", 0, 0, 0.5], ["O", "2d", 0, 0.5, 0.5], ["O", "4i", 0.0972, 0, 0.3242], ["O", "4i", 0.1479, 0, 0.755]], "relaxed_in": "r²SCAN", "starting_structure": "a calculated one from the Alexandria database"}, "values": {"sites": {"Ag1": {"Vzz_1e21_V_per_m2": -15.0, "asymmetry": 0.21}, "Ag2": {"Vzz_1e21_V_per_m2": 17.5, "asymmetry": 0.07}, "Ag3": {"Vzz_1e21_V_per_m2": -12.4, "asymmetry": 0.95}, "Sb": {"Vzz_1e21_V_per_m2": 11.7, "asymmetry": 0.28, "Vzz_axis": "along b (towards a neighbouring O)", "isotope": "121Sb", "quadrupole_coupling_size_MHz": 153, "highest_NQR_line_MHz": 45.3}, "O1": {"Vzz_1e21_V_per_m2": 13.4, "asymmetry": 0.06, "isotope": "17O", "quadrupole_coupling_size_MHz": 8.29, "highest_NQR_line_MHz": 2.48}, "O2": {"Vzz_1e21_V_per_m2": 6.85, "asymmetry": 0.38, "isotope": "17O", "quadrupole_coupling_size_MHz": 4.24, "highest_NQR_line_MHz": 1.24}, "O3": {"Vzz_1e21_V_per_m2": 7.72, "asymmetry": 0.03, "isotope": "17O", "quadrupole_coupling_size_MHz": 4.78, "highest_NQR_line_MHz": 1.43}}}, "ground_state": {"method": "r²SCAN", "program": "dft", "energy_above_hull_meV_per_atom": 41, "magnetic_order": "none"}, "notes_on_the_results": {"notes": ["By Löwdin's projections, Sb's p orbital along the axis of Vzz holds 0.60 electrons, and the two across it 0.61 each on average. These counts move charge from anions to cations, so they compare only between sites with like neighbours, and to about 0.03 electron. In our tests an imbalance of under 0.2 electron followed the gradient poorly.", "Where the asymmetry is near 1, Vzz's sign and axis say little."]}, "run_times": {"this_property": ["r²SCAN single point with electric field gradients (11 atoms, 270 k-points): 22 s on 4 vCPUs (Intel Xeon).", "r²SCAN single point (11 atoms, 270 k-points): 32 s on 4 vCPUs (Intel Xeon).", "Together these used 3.6 vCPU-minutes."]}}